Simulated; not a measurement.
{"material": "amorphous HfO₂ on In₂AsP", "family": "amorphous insulators on silicon, germanium and other cubic channels", "design": {"channel": "In2AsP", "host": "Hf", "guest": null, "share": 0.1, "nitrogen": 0}, "what": "one periodic stack of amorphous HfO₂ and In₂AsP(001), with two interfaces", "formula": "Hf48In48As20O108P20", "method": "A stack is periodic, with two abrupt interfaces on In₂AsP(001), and has no native oxide, interlayer, hydrogen or fixed charge. Both of the channel's faces end in In. The insulator has just enough extra anions to take the electrons of the faces' cut bonds. The channel is an unstrained, ordered cell of eight atoms, and not a random alloy. The insulator was melted and quenched between the faces by the learned potential PET-MAD, with every mass set to 25 u, under restraints that keep the channel whole, its back bonds free of anions, the anions apart and the film unpolarised. Then r²SCAN relaxed it for up to about eight steps at one k-point, with the channel's inner planes held, and lined up the two sides by the potentials at their atoms. The insulator's edges are medians over 6 cells of the glass alone, which PET-MAD quenched and r²SCAN relaxed. They are from PBE0 with 1/ε∞ of exact exchange, in one snapshot of PET-MAD's zero-point and 300 K vibrations. The channel's edges are HSE06's at r²SCAN's lattice, with the valence edge raised as spin–orbit coupling raises r²SCAN's. The code is our DFT code, but for the channel's lattice and spin–orbit shift and the glass's ε∞, which are VASP's.", "check_against_measurements": {"summary": "This method failed its check, against internal photoemission from one group on 12 channels and photoemission from seven groups on silicon. Between channels, a change in the insulator's conduction edge over the channel's valence edge was 0.68 eV off (root mean square), where 0.5 was allowed and predicting no change gives 0.70. A change of insulator was 0.69 eV off for electrons, against 0.64, and 0.87 for holes, against 0.92. Without silica, both were about twice as far off as predicting no change. Against internal photoemission, the conduction edges of insulators other than silica lay 0.5 eV too low on silicon, on average, and 0.5 eV too high on germanium. Barriers for holes were 0.7 eV too high on average, and Al₂O₃'s and HfO₂'s on silicon 0.9 to 2.3 eV too high. Nine of the alloy channels weren't compared, SiGe among them. The channel's gap, which the barrier for electrons subtracts, is unchecked, as are the density, the permittivity and the bonds.", "properties": {}}, "caveats": ["The potential feels no long-range field, and it sets where the ions near the interface end up, and so the interface's dipole. Melting eight pairs again in r²SCAN moved their mean barriers by up to 0.7 eV, and the standard errors leave that out.", "A stack has a gap if r²SCAN gives it over 0.3 eV at its one k-point. The others are averaged in, and the mean is unsound if they are the majority.", "By our own rule, a cell is partly crystallised if its cations' strongest Bragg peak is over half a perfect crystal's. Glassy ones have 0.15 to 0.4 of it, and some lie between.", "The hybrid's gaps of these glasses can miss those of real films by about 2 eV either way. Silica's is 9.9 eV against a measured 8.9 (Afanas'ev and Stesmans, 2000)."], "this_stack": {"electron_barrier_ev": 2.968, "hole_barrier_ev": 2.522, "r2scan_gap_at_one_k_point_ev": 1.356}, "mean_of_all_stacks": {"electron_barrier_ev": 2.99, "hole_barrier_ev": 2.499, "percent_with_a_gap": 100.0}, "partly_crystallised": false, "strongest_bragg_peak_of_the_cations": 0.234, "mean_atom_of_the_channel_faces": {"bonds_to_insulator_anions": 2.562, "bonds_to_insulator_cations": 0.188, "bonds_along_the_face": 0.0, "share_with_under_four_bonds": 0.0}, "largest_force_left_ev_angstrom": 0.08, "quench_ps": 14.1, "structure_from_learned_potential": {"lattice_angstrom": [[12.012, 0.0, 0.0], [0.0, 12.012, 0.0], [0.0, 0.0, 31.031]], "sites_fractional": [["In", 0.0193, 0.9953, 0.4967], ["In", 0.2517, 0.2832, 0.4883], ["In", 0.0372, 0.5118, 0.4984], ["In", 0.2448, 0.7552, 0.474], ["In", 0.4754, 0.9613, 0.4752], ["In", 0.7785, 0.2401, 0.5032], ["In", 0.512, 0.4795, 0.4832], ["In", 0.7822, 0.7749, 0.4856], ["P", 0.1256, 0.3879, 0.4345], ["As", 0.3722, 0.1344, 0.4375], ["P", 0.1132, 0.8787, 0.4333], ["As", 0.3892, 0.6227, 0.4359], ["P", 0.6404, 0.3551, 0.4412], ["As", 0.8865, 0.1214, 0.4427], ["P", 0.637, 0.8731, 0.435], ["As", 0.8856, 0.6178, 0.4411], ["In", 0.0056, 0.2518, 0.3895], ["In", 0.2449, 0.0051, 0.3884], ["In", 0.9989, 0.7448, 0.3871], ["In", 0.2506, 0.5049, 0.3867], ["In", 0.5079, 0.2501, 0.3887], ["In", 0.7529, 0.0104, 0.3884], ["In", 0.5096, 0.7508, 0.386], ["In", 0.7476, 0.4983, 0.3909], ["P", 0.125, 0.125, 0.3387], ["As", 0.375, 0.375, 0.3387], ["P", 0.125, 0.625, 0.3387], ["As", 0.375, 0.875, 0.3387], ["P", 0.625, 0.125, 0.3387], ["As", 0.875, 0.375, 0.3387], ["P", 0.625, 0.625, 0.3387], ["As", 0.875, 0.875, 0.3387], ["In", 0.004, 0.0, 0.2903], ["In", 0.246, 0.25, 0.2903], ["In", 0.004, 0.5, 0.2903], ["In", 0.246, 0.75, 0.2903], ["In", 0.504, 0.0, 0.2903], ["In", 0.746, 0.25, 0.2903], ["In", 0.504, 0.5, 0.2903], ["In", 0.746, 0.75, 0.2903], ["P", 0.125, 0.375, 0.2419], ["As", 0.375, 0.125, 0.2419], ["P", 0.125, 0.875, 0.2419], ["As", 0.375, 0.625, 0.2419], ["P", 0.625, 0.375, 0.2419], ["As", 0.875, 0.125, 0.2419], ["P", 0.625, 0.875, 0.2419], ["As", 0.875, 0.625, 0.2419], ["In", 0.004, 0.25, 0.1935], ["In", 0.246, 0.0, 0.1935], ["In", 0.004, 0.75, 0.1935], ["In", 0.246, 0.5, 0.1935], ["In", 0.504, 0.25, 0.1935], ["In", 0.746, 0.0, 0.1935], ["In", 0.504, 0.75, 0.1935], ["In", 0.746, 0.5, 0.1935], ["P", 0.125, 0.125, 0.1452], ["As", 0.375, 0.375, 0.1452], ["P", 0.125, 0.625, 0.1452], ["As", 0.375, 0.875, 0.1452], ["P", 0.625, 0.125, 0.1452], ["As", 0.875, 0.375, 0.1452], ["P", 0.625, 0.625, 0.1452], ["As", 0.875, 0.875, 0.1452], ["In", 0.0084, 0.9954, 0.0966], ["In", 0.2585, 0.2379, 0.098], ["In", 0.0016, 0.5041, 0.0965], ["In", 0.2482, 0.7525, 0.0982], ["In", 0.5139, 0.9931, 0.0945], ["In", 0.7408, 0.2541, 0.0963], ["In", 0.5086, 0.497, 0.0961], ["In", 0.756, 0.74, 0.0956], ["P", 0.1364, 0.3737, 0.0562], ["As", 0.387, 0.1216, 0.0416], ["P", 0.136, 0.8733, 0.0471], ["As", 0.3795, 0.6311, 0.0511], ["P", 0.6269, 0.3758, 0.0445], ["As", 0.8743, 0.1242, 0.0496], ["P", 0.6441, 0.8708, 0.0468], ["As", 0.8922, 0.629, 0.0408], ["In", 0.0213, 0.2479, 0.0117], ["In", 0.2348, 0.0133, 0.997], ["In", 0.0433, 0.746, 0.9892], ["In", 0.246, 0.5011, 0.0073], ["In", 0.4762, 0.2812, 0.9931], ["In", 0.8003, 0.9668, 0.9978], ["In", 0.5276, 0.7282, 0.0037], ["In", 0.7554, 0.5008, 0.996], ["O", 0.957, 0.1604, 0.8048], ["O", 0.7534, 0.7141, 0.5496], ["O", 0.0258, 0.1638, 0.8912], ["Hf", 0.2682, 0.3881, 0.8169], ["O", 0.2129, 0.2414, 0.782], ["O", 0.1873, 0.1333, 0.6919], ["O", 0.1218, 0.3722, 0.5323], ["Hf", 0.8909, 0.2657, 0.9115], ["Hf", 0.682, 0.492, 0.7295], ["O", 0.9485, 0.135, 0.5438], ["O", 0.9133, 0.1207, 0.7209], ["Hf", 0.2907, 0.5411, 0.5485], ["Hf", 0.495, 0.7794, 0.7624], ["O", 0.771, 0.9696, 0.7655], ["Hf", 0.6734, 0.386, 0.8949], ["O", 0.6411, 0.7269, 0.7875], ["O", 0.0905, 0.7484, 0.6147], ["O", 0.8382, 0.5395, 0.7067], ["O", 0.6672, 0.6442, 0.9715], ["O", 0.6226, 0.5914, 0.6058], ["O", 0.2287, 0.5088, 0.6034], ["O", 0.9061, 0.3719, 0.7758], ["Hf", 0.8112, 0.317, 0.623], ["Hf", 0.4034, 0.1527, 0.8832], ["O", 0.7964, 0.8706, 0.6776], ["O", 0.8746, 0.3163, 0.6875], ["O", 0.508, 0.7741, 0.9391], ["Hf", 0.969, 0.4414, 0.7203], ["Hf", 0.0867, 0.2323, 0.5655], ["Hf", 0.8529, 0.0374, 0.5833], ["O", 0.6741, 0.6656, 0.6972], ["O", 0.9927, 0.5649, 0.7757], ["O", 0.1902, 0.0039, 0.819], ["O", 0.718, 0.9414, 0.5993], ["O", 0.1154, 0.7584, 0.8266], ["Hf", 0.369, 0.9933, 0.805], ["O", 0.7852, 0.3636, 0.5517], ["O", 0.3142, 0.0444, 0.7457], ["O", 0.5625, 0.8874, 0.7165], ["O", 0.1835, 0.2919, 0.6232], ["O", 0.5679, 0.8641, 0.5361], ["O", 0.1265, 0.5919, 0.9751], ["O", 0.2311, 0.1446, 0.8791], ["O", 0.118, 0.1346, 0.972], ["O", 0.5447, 0.3482, 0.9332], ["Hf", 0.3279, 0.2136, 0.7301], ["O", 0.4479, 0.0588, 0.5348], ["O", 0.8002, 0.4766, 0.6232], ["Hf", 0.7595, 0.8314, 0.8049], ["O", 0.0023, 0.7403, 0.7004], ["Hf", 0.9758, 0.7485, 0.8799], ["O", 0.6883, 0.1618, 0.7901], ["O", 0.7153, 0.1066, 0.5439], ["O", 0.5308, 0.9367, 0.7954], ["Hf", 0.6416, 0.9122, 0.6573], ["Hf", 0.5608, 0.2847, 0.7863], ["O", 0.4029, 0.339, 0.7694], ["Hf", 0.1917, 0.4313, 0.6589], ["Hf", 0.1115, 0.1625, 0.8275], ["O", 0.0944, 0.1025, 0.6139], ["Hf", 0.5484, 0.6398, 0.6605], ["O", 0.1121, 0.7443, 0.9193], ["O", 0.4492, 0.1476, 0.8184], ["O", 0.7884, 0.386, 0.9456], ["O", 0.2787, 0.9892, 0.6044], ["Hf", 0.7672, 0.5366, 0.5662], ["O", 0.0424, 0.9146, 0.7558], ["O", 0.1859, 0.9555, 0.9352], ["O", 0.9574, 0.909, 0.9749], ["O", 0.2085, 0.8597, 0.6754], ["O", 0.034, 0.9898, 0.6772], ["O", 0.5523, 0.7882, 0.6267], ["Hf", 0.7026, 0.0527, 0.899], ["O", 0.5402, 0.0394, 0.6269], ["O", 0.0065, 0.579, 0.8748], ["O", 0.7007, 0.9247, 0.9442], ["Hf", 0.3973, 0.4986, 0.7261], ["O", 0.6511, 0.2732, 0.634], ["O", 0.8548, 0.0917, 0.9353], ["Hf", 0.3949, 0.4311, 0.918], ["O", 0.8571, 0.7873, 0.75], ["O", 0.3436, 0.2422, 0.9379], ["Hf", 0.1562, 0.6902, 0.6785], ["Hf", 0.17, 0.9722, 0.7193], ["O", 0.8888, 0.3638, 0.8621], ["O", 0.4145, 0.6471, 0.5565], ["O", 0.0238, 0.9211, 0.8796], ["Hf", 0.202, 0.8984, 0.8737], ["Hf", 0.271, 0.0227, 0.5387], ["Hf", 0.0159, 0.7328, 0.7705], ["O", 0.9325, 0.5861, 0.5479], ["O", 0.8531, 0.7412, 0.9208], ["O", 0.3739, 0.3346, 0.8619], ["Hf", 0.8419, 0.7009, 0.6852], ["O", 0.3396, 0.8324, 0.7818], ["O", 0.0166, 0.3186, 0.9504], ["O", 0.3284, 0.8931, 0.5004], ["Hf", 0.9031, 0.9484, 0.7194], ["O", 0.7301, 0.2237, 0.8898], ["Hf", 0.0094, 0.1894, 0.6669], ["Hf", 0.6116, 0.573, 0.8262], ["Hf", 0.0179, 0.0198, 0.9313], ["Hf", 0.9387, 0.7492, 0.5747], ["O", 0.6817, 0.3301, 0.7425], ["Hf", 0.2671, 0.1491, 0.6275], ["O", 0.6216, 0.5652, 0.5237], ["O", 0.3376, 0.5971, 0.9249], ["O", 0.2732, 0.187, 0.5641], ["O", 0.3926, 0.4311, 0.9846], ["O", 0.95, 0.9106, 0.6014], ["O", 0.3099, 0.3671, 0.6986], ["Hf", 0.2651, 0.6787, 0.8052], ["O", 0.1302, 0.9278, 0.5496], ["O", 0.673, 0.064, 0.6927], ["O", 0.5409, 0.4824, 0.6863], ["O", 0.5457, 0.0934, 0.9073], ["O", 0.7371, 0.935, 0.856], ["O", 0.1512, 0.1236, 0.5078], ["O", 0.5131, 0.5293, 0.8836], ["O", 0.2885, 0.5243, 0.7745], ["Hf", 0.5629, 0.172, 0.6664], ["O", 0.5097, 0.168, 0.7337], ["O", 0.8585, 0.1337, 0.633], ["O", 0.2363, 0.5423, 0.8495], ["O", 0.5436, 0.5061, 0.769], ["O", 0.3003, 0.7634, 0.8673], ["Hf", 0.163, 0.5802, 0.908], ["O", 0.0695, 0.5391, 0.6795], ["O", 0.9045, 0.8641, 0.5214], ["O", 0.744, 0.5301, 0.8687], ["O", 0.3637, 0.4161, 0.5149], ["O", 0.4455, 0.6679, 0.8177], ["Hf", 0.8881, 0.5017, 0.8273], ["Hf", 0.4435, 0.6908, 0.8885], ["O", 0.9787, 0.2943, 0.6105], ["Hf", 0.5871, 0.0124, 0.5643], ["O", 0.2846, 0.5744, 0.6816], ["O", 0.7505, 0.5353, 0.7881], ["O", 0.3612, 0.9813, 0.8699], ["O", 0.1747, 0.7056, 0.7465], ["O", 0.6178, 0.7183, 0.8694], ["Hf", 0.5719, 0.7054, 0.5606], ["Hf", 0.8427, 0.2198, 0.7655], ["O", 0.1388, 0.3243, 0.8534], ["O", 0.6102, 0.3767, 0.8345], ["O", 0.4487, 0.6716, 0.7168], ["O", 0.3948, 0.1883, 0.6656], ["Hf", 0.6897, 0.7612, 0.924], ["O", 0.1755, 0.6231, 0.5136], ["O", 0.8864, 0.7346, 0.8252], ["Hf", 0.1158, 0.9198, 0.6166], ["Hf", 0.1675, 0.2633, 0.9184], ["Hf", 0.6179, 0.0339, 0.7541], ["O", 0.8539, 0.6949, 0.623], ["O", 0.2157, 0.4232, 0.928], ["O", 0.0817, 0.328, 0.6986]]}, "structure_after_r2scan": {"lattice_angstrom": [[12.012, 0.0, 0.0], [0.0, 12.012, 0.0], [0.0, 0.0, 31.031]], "sites_fractional": [["In", 0.0085, 0.9921, 0.4967], ["In", 0.2392, 0.2795, 0.4865], ["In", 0.0226, 0.5081, 0.4992], ["In", 0.233, 0.7545, 0.4762], ["In", 0.4675, 0.9586, 0.4778], ["In", 0.7554, 0.2488, 0.4994], ["In", 0.4981, 0.4839, 0.4821], ["In", 0.7715, 0.7727, 0.4846], ["P", 0.1182, 0.389, 0.4333], ["As", 0.3681, 0.1317, 0.4377], ["P", 0.1065, 0.8781, 0.4333], ["As", 0.38, 0.6281, 0.4356], ["P", 0.6281, 0.3585, 0.4402], ["As", 0.8784, 0.126, 0.4435], ["P", 0.6304, 0.8754, 0.4351], ["As", 0.8787, 0.6155, 0.4415], ["In", 0.0023, 0.2491, 0.3897], ["In", 0.2421, 0.0021, 0.3889], ["In", 0.9955, 0.7411, 0.3876], ["In", 0.248, 0.5032, 0.3869], ["In", 0.5023, 0.2452, 0.3883], ["In", 0.7518, 0.0103, 0.3891], ["In", 0.5083, 0.7506, 0.3863], ["In", 0.7447, 0.4964, 0.3908], ["P", 0.125, 0.125, 0.3387], ["As", 0.375, 0.375, 0.3387], ["P", 0.125, 0.625, 0.3387], ["As", 0.375, 0.875, 0.3387], ["P", 0.625, 0.125, 0.3387], ["As", 0.875, 0.375, 0.3387], ["P", 0.625, 0.625, 0.3387], ["As", 0.875, 0.875, 0.3387], ["In", 0.004, 0.0, 0.2903], ["In", 0.246, 0.25, 0.2903], ["In", 0.004, 0.5, 0.2903], ["In", 0.246, 0.75, 0.2903], ["In", 0.504, 0.0, 0.2903], ["In", 0.746, 0.25, 0.2903], ["In", 0.504, 0.5, 0.2903], ["In", 0.746, 0.75, 0.2903], ["P", 0.125, 0.375, 0.2419], ["As", 0.375, 0.125, 0.2419], ["P", 0.125, 0.875, 0.2419], ["As", 0.375, 0.625, 0.2419], ["P", 0.625, 0.375, 0.2419], ["As", 0.875, 0.125, 0.2419], ["P", 0.625, 0.875, 0.2419], ["As", 0.875, 0.625, 0.2419], ["In", 0.004, 0.25, 0.1935], ["In", 0.246, 0.0, 0.1935], ["In", 0.004, 0.75, 0.1935], ["In", 0.246, 0.5, 0.1935], ["In", 0.504, 0.25, 0.1935], ["In", 0.746, 0.0, 0.1935], ["In", 0.504, 0.75, 0.1935], ["In", 0.746, 0.5, 0.1935], ["P", 0.125, 0.125, 0.1452], ["As", 0.375, 0.375, 0.1452], ["P", 0.125, 0.625, 0.1452], ["As", 0.375, 0.875, 0.1452], ["P", 0.625, 0.125, 0.1452], ["As", 0.875, 0.375, 0.1452], ["P", 0.625, 0.625, 0.1452], ["As", 0.875, 0.875, 0.1452], ["In", 0.0037, 0.999, 0.0964], ["In", 0.2562, 0.2399, 0.0972], ["In", 0.9994, 0.5057, 0.0962], ["In", 0.2455, 0.7542, 0.0979], ["In", 0.509, 0.9962, 0.0949], ["In", 0.7374, 0.2564, 0.096], ["In", 0.5056, 0.4986, 0.0954], ["In", 0.7534, 0.7403, 0.0953], ["P", 0.1312, 0.3738, 0.0551], ["As", 0.3812, 0.1211, 0.0403], ["P", 0.1272, 0.8726, 0.0471], ["As", 0.3701, 0.6276, 0.05], ["P", 0.6192, 0.374, 0.0429], ["As", 0.864, 0.122, 0.049], ["P", 0.6326, 0.8671, 0.0473], ["As", 0.8838, 0.6257, 0.0397], ["In", 0.0078, 0.2504, 0.0124], ["In", 0.2224, 0.0158, 0.9979], ["In", 0.0307, 0.7472, 0.9893], ["In", 0.2353, 0.501, 0.004], ["In", 0.4656, 0.2811, 0.9906], ["In", 0.7835, 0.9615, 0.999], ["In", 0.5158, 0.726, 0.0026], ["In", 0.7438, 0.4995, 0.9939], ["O", 0.9429, 0.1365, 0.8114], ["O", 0.7326, 0.7212, 0.5483], ["O", 0.0095, 0.1611, 0.8933], ["Hf", 0.2458, 0.3854, 0.8173], ["O", 0.1874, 0.2369, 0.7835], ["O", 0.1701, 0.1286, 0.6921], ["O", 0.1035, 0.3651, 0.5302], ["Hf", 0.8729, 0.2609, 0.9115], ["Hf", 0.6527, 0.4924, 0.7206], ["O", 0.9411, 0.1216, 0.5428], ["O", 0.8942, 0.1247, 0.722], ["Hf", 0.2798, 0.5385, 0.5478], ["Hf", 0.4742, 0.7792, 0.7619], ["O", 0.7516, 0.9779, 0.7672], ["Hf", 0.6577, 0.3791, 0.8911], ["O", 0.6224, 0.7204, 0.7844], ["O", 0.0703, 0.746, 0.6145], ["O", 0.812, 0.54, 0.7037], ["O", 0.6532, 0.6411, 0.9701], ["O", 0.5998, 0.6048, 0.6049], ["O", 0.2208, 0.494, 0.6019], ["O", 0.8807, 0.3571, 0.7726], ["Hf", 0.7913, 0.3173, 0.6174], ["Hf", 0.385, 0.1467, 0.885], ["O", 0.7704, 0.8745, 0.6767], ["O", 0.855, 0.3223, 0.6797], ["O", 0.4923, 0.7682, 0.9376], ["Hf", 0.9403, 0.4358, 0.717], ["Hf", 0.0734, 0.2259, 0.5645], ["Hf", 0.836, 0.0369, 0.5825], ["O", 0.6448, 0.6614, 0.6945], ["O", 0.9616, 0.5614, 0.7741], ["O", 0.1709, 0.9954, 0.8223], ["O", 0.6964, 0.9484, 0.5988], ["O", 0.0904, 0.751, 0.8255], ["Hf", 0.3473, 0.9876, 0.8076], ["O", 0.7686, 0.3717, 0.5483], ["O", 0.2861, 0.0402, 0.7487], ["O", 0.5427, 0.8904, 0.7167], ["O", 0.1558, 0.2827, 0.626], ["O", 0.5503, 0.8789, 0.5365], ["O", 0.112, 0.5942, 0.9741], ["O", 0.2133, 0.1396, 0.882], ["O", 0.1035, 0.1347, 0.9732], ["O", 0.5286, 0.3435, 0.9292], ["Hf", 0.303, 0.2079, 0.7317], ["O", 0.4306, 0.0659, 0.5347], ["O", 0.765, 0.4747, 0.6222], ["Hf", 0.7332, 0.8325, 0.8044], ["O", 0.9734, 0.7352, 0.6996], ["Hf", 0.9565, 0.7438, 0.8784], ["O", 0.6657, 0.1771, 0.7857], ["O", 0.7013, 0.1156, 0.5423], ["O", 0.511, 0.9328, 0.7958], ["Hf", 0.6153, 0.9255, 0.657], ["Hf", 0.5376, 0.2991, 0.7785], ["O", 0.3738, 0.3367, 0.7699], ["Hf", 0.1685, 0.4284, 0.6582], ["Hf", 0.0997, 0.1542, 0.8313], ["O", 0.0782, 0.0974, 0.6139], ["Hf", 0.5149, 0.6498, 0.6579], ["O", 0.0978, 0.7422, 0.9165], ["O", 0.4189, 0.1395, 0.821], ["O", 0.7711, 0.3857, 0.9425], ["O", 0.2634, 0.9878, 0.6064], ["Hf", 0.7452, 0.5438, 0.566], ["O", 0.0159, 0.9109, 0.7554], ["O", 0.1672, 0.9517, 0.9379], ["O", 0.9395, 0.9053, 0.976], ["O", 0.1842, 0.8575, 0.6759], ["O", 0.0111, 0.99, 0.6778], ["O", 0.5275, 0.8, 0.626], ["Hf", 0.6833, 0.0488, 0.9009], ["O", 0.5222, 0.0539, 0.6282], ["O", 0.9853, 0.575, 0.874], ["O", 0.6849, 0.9193, 0.9446], ["Hf", 0.3687, 0.499, 0.724], ["O", 0.6339, 0.2636, 0.6257], ["O", 0.8368, 0.091, 0.9362], ["Hf", 0.3793, 0.4306, 0.9164], ["O", 0.8289, 0.79, 0.7488], ["O", 0.3264, 0.2424, 0.9389], ["Hf", 0.1285, 0.6882, 0.6789], ["Hf", 0.1461, 0.9685, 0.7203], ["O", 0.8615, 0.3531, 0.859], ["O", 0.3971, 0.6519, 0.5555], ["O", 0.0052, 0.9179, 0.8823], ["Hf", 0.1828, 0.8906, 0.8775], ["Hf", 0.2593, 0.021, 0.5405], ["Hf", 0.9875, 0.7305, 0.7698], ["O", 0.9131, 0.5874, 0.5473], ["O", 0.8346, 0.7374, 0.9197], ["O", 0.3516, 0.3333, 0.8619], ["Hf", 0.8124, 0.7029, 0.6837], ["O", 0.3179, 0.8276, 0.7808], ["O", 0.9974, 0.3184, 0.9505], ["O", 0.3175, 0.8926, 0.5015], ["Hf", 0.8786, 0.9504, 0.7186], ["O", 0.7122, 0.2171, 0.8886], ["Hf", 0.9905, 0.1914, 0.6644], ["Hf", 0.5906, 0.5675, 0.8224], ["Hf", 0.0003, 0.0176, 0.9333], ["Hf", 0.9237, 0.7479, 0.5749], ["O", 0.6186, 0.3252, 0.7204], ["Hf", 0.2531, 0.1468, 0.6297], ["O", 0.6036, 0.5722, 0.5226], ["O", 0.3197, 0.5956, 0.9224], ["O", 0.2561, 0.1855, 0.5666], ["O", 0.3848, 0.433, 0.9825], ["O", 0.9319, 0.9096, 0.6006], ["O", 0.2823, 0.3664, 0.6993], ["Hf", 0.2409, 0.6773, 0.8039], ["O", 0.1181, 0.9241, 0.55], ["O", 0.6493, 0.0728, 0.6945], ["O", 0.5052, 0.4908, 0.6803], ["O", 0.5272, 0.0892, 0.91], ["O", 0.713, 0.9376, 0.8556], ["O", 0.1446, 0.1201, 0.5066], ["O", 0.4955, 0.5274, 0.881], ["O", 0.2636, 0.5242, 0.7734], ["Hf", 0.5506, 0.1944, 0.6707], ["O", 0.4781, 0.1612, 0.7384], ["O", 0.8419, 0.1316, 0.6321], ["O", 0.2155, 0.5386, 0.8489], ["O", 0.5204, 0.4921, 0.765], ["O", 0.2827, 0.7599, 0.865], ["Hf", 0.1419, 0.5756, 0.907], ["O", 0.0445, 0.5346, 0.6775], ["O", 0.8969, 0.8568, 0.5196], ["O", 0.7251, 0.5271, 0.8639], ["O", 0.3505, 0.416, 0.5127], ["O", 0.428, 0.6628, 0.8155], ["Hf", 0.8612, 0.4913, 0.8236], ["Hf", 0.4268, 0.6878, 0.8863], ["O", 0.9583, 0.2898, 0.6054], ["Hf", 0.5703, 0.0304, 0.566], ["O", 0.2582, 0.5754, 0.6799], ["O", 0.7238, 0.5176, 0.7823], ["O", 0.3418, 0.9748, 0.8727], ["O", 0.1472, 0.7042, 0.7458], ["O", 0.6024, 0.717, 0.8668], ["Hf", 0.5537, 0.7173, 0.5596], ["Hf", 0.834, 0.1986, 0.7739], ["O", 0.121, 0.3196, 0.8558], ["O", 0.5904, 0.3737, 0.8314], ["O", 0.4231, 0.6735, 0.7166], ["O", 0.3801, 0.1959, 0.6674], ["Hf", 0.6722, 0.7581, 0.9225], ["O", 0.1624, 0.6189, 0.5135], ["O", 0.8632, 0.7416, 0.8243], ["Hf", 0.0983, 0.9201, 0.6168], ["Hf", 0.1516, 0.2619, 0.9208], ["Hf", 0.5938, 0.0377, 0.7552], ["O", 0.8315, 0.6912, 0.6216], ["O", 0.1989, 0.4229, 0.9299], ["O", 0.0583, 0.3256, 0.6991]]}, "definitions": "The barrier for holes is the channel's valence edge less the insulator's, and that for electrons is the insulator's conduction edge less the channel's. By our own rule, the glass's valence edge passes over one filled level for every 20 anions, which in oxides usually puts it 0.2 to 0.7 eV under the highest, and with nitrogen can put it further. Its conduction edge passes over up to as many empty levels that are spread over fewer than ten atoms.", "run_times": ["r²SCAN and HSE06 on the channel's crystal in our DFT code (8 atoms): 118 s on 16 vCPUs (AMD EPYC).", "melt, quench and vibrations of the glass with PET-MAD, 6 runs (99 atoms): 858 to 1,550 s each on 4 vCPUs (AMD EPYC, Intel Xeon).", "r²SCAN relaxation of the glass in our DFT code, 6 runs (99 atoms): 121 to 575 s each on 16 vCPUs (AMD EPYC, Intel Xeon).", "levels of the glass in our DFT code, once with HSE06 and twice with dielectric-dependent PBE0, 6 runs (99 atoms): 457 to 883 s each on 16 vCPUs (AMD EPYC, Intel Xeon).", "melt and quench of the insulator on the channel with PET-MAD, 10 runs (244 atoms): 609 to 1,620 s each on 16 vCPUs (AMD EPYC, Intel Xeon).", "r²SCAN relaxation of the stack in our DFT code, 10 runs (244 atoms): 411 to 1,576 s each on 16 vCPUs (AMD EPYC, Intel Xeon)."]}